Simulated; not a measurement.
{"formula": "MnO2", "space_group": "P6_3mc", "property": "refractive index and optical absorption", "method": {"name": "r²SCAN+U+rVV10 by independent particles, moved to HSE06's gap, without excitons, local fields, phonons or spin–orbit coupling", "program": "dft", "known_error": "We have no test on magnets, and in our tests on 54 other crystals with direct gaps over 1.2 eV, it missed the refractive index measured below the gap by 3% on average."}, "notes": ["In a magnet one shift for all transitions is crude, and those within an ion's own shell, which colour many such crystals, are missing. Local fields would lower the index and the absorption most for light polarised perpendicular to its layers. In our tests on four layered semiconductors, that index less the one within the layers was 0.2 to 0.6 too high, so a large birefringence may be half the real one, and a small one many times too small or of the wrong sign.", "The onsets share the error of HSE06's gap. In our tests on 44 magnetic insulators of 3d metals, HSE06 missed the measured gap, mostly an edge of absorption, by 0.7 eV on average, and was usually too wide.", "Coordinates of k are in the reciprocal axes of the conventional cell.", "The remaining notes are on the crystal's structure and ground state.", "In our tests on oxides, the gap in r²SCAN with a U missed measured ones by 0.5 eV on average, and was about as often too wide as too narrow.", "r²SCAN+U+rVV10 can choose the wrong magnetic order, or give one to a crystal that really has none."], "caution": "The crystal's structure or ground state is in some doubt; see the notes after the results.", "structure": {"cell": {"a": 2.864, "c": 8.817}, "sites": [["Mn", "2b", "1/3", "2/3", 0], ["O", "2a", 0, 0, 0.1072], ["O", "2b", "1/3", "2/3", 0.3927]], "relaxed_in": "r²SCAN+U+rVV10 (U = 1.7 eV on Mn)", "starting_structure": "a calculated one from the Open Quantum Materials Database"}, "values": {"refractive_index_at_long_wavelengths": 2.49, "electronic_permittivity": 6.18, "refractive_index_at_589_nm": 2.64, "refractive_index_at_589_nm_by_polarisation": {"across c": 2.82, "along c": 2.23}, "birefringence_at_long_wavelengths": 0.51, "birefringence_at_589_nm": 0.583, "abbe_number": 13, "onset_of_direct_absorption_at_1_per_μm_eV": 3.47, "onset_above_band_gap_eV": 0.16, "onset_of_direct_absorption_at_10_per_μm_eV": 3.81, "direct_absorption_at_589_nm_per_μm": 0, "efficiency_of_an_ideal_solar_cell_0.5_μm_thick_by_direct_absorption_percent": 1.3}, "measured": ["Measured on MnO2 (pyrolusite, P42/mnm): refractive index 2.4 (at 589 nm).", "Measured on MnO2 (phase not stated): refractive index 2.25 (at 589 nm).", "Measured on MnO2 (phase not stated): refractive index 2.4."], "ground_state": {"method": "r²SCAN+U+rVV10", "program": "dft", "energy_above_hull_meV_per_atom": 72, "magnetic_order": "ferromagnetic"}, "notes_on_the_results": {"notes": ["Every transition is moved up by 1.16 eV, which makes the least direct gap 3.46 eV, as in HSE06. The band gap in HSE06 is 3.31 eV, and without phonons nothing is absorbed between the two.", "The transition across r²SCAN+U+rVV10's least direct gap, at a point near k = (0.26, 0, 0), is weak: its Kane energy 2|p|²/m is 0.31 eV, as a mean over polarisations (0.03 across c and 0.87 along c). The first transition at that point whose mean Kane energy is 1 eV or more lies 0.59 eV higher.", "Some polarisation reaches 1 per μm at 3.46 eV, and at 3.57 eV all of them do, a spread of 0.11 eV. By axis, it is first reached at 3.57 eV across c and 3.46 eV along c.", "Up to 10 eV, the mean ε₂, smoothed by 0.1 eV, has peaks of 11 at 4.6 eV, 11 at 5.3 eV, 10 at 6.4 eV and 6.2 at 7.5 eV.", "The remaining notes are on the crystal's structure and ground state.", "The crystal's relaxation began in space group Cmc2_1 with 6 atoms in the primitive cell, and ended within 0.03 Å of the higher symmetry of space group P6_3mc.", "The crystal lies 72 meV per atom above another structure of this formula, a measured one (COD 1514234) in space group P4_2/mnm."]}, "run_times": {"this_property": ["HSE06 single point with band energies (6 atoms, 147 k-points, bands at 7 k-points, spin-polarised): 14 s on 16 vCPUs (AMD EPYC).", "r²SCAN+U+rVV10 single point with independent-particle optics (6 atoms, 784 k-points, 392-point k-mesh for the optics, 56 bands, k·p interpolation between the k-points, spin-polarised): 2.2 min on 4 vCPUs (Intel Xeon).", "r²SCAN+U+rVV10 single point with independent-particle optics (6 atoms, 784 k-points, 1 k-point for the optics, 19 empty bands, spin-polarised): 92 s on 4 vCPUs (Intel Xeon).", "Together these used 19 vCPU-minutes."]}}